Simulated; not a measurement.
{"formula": "YNiAl2", "space_group": "Cmcm", "property": "shifts of the vibrations at Γ with pressure", "method": {"name": "harmonic modes at Γ, from force constants by perturbation theory in r²SCAN, in cells with 2% less and more volume, with the shape and atoms relaxed", "program": "The DFT code, with our own scripts for the modes and their slopes", "known_error": "In our only test on a metal, Sb, the slope was nearly twice the measured one, while in 14 insulators without moments, half of 62 measured slopes, all under 10 cm⁻¹ per GPa, were met within 0.4."}, "notes": ["A Grüneisen parameter is −d ln ν/d ln V, and a slope is that times the frequency over the bulk modulus, both at zero pressure and 0 K.", "In our tests, two codes' Grüneisen parameters differed by up to 0.15 for lines above 170 cm⁻¹, and mostly by up to 0.4 for those from 90 to 150, and none under 90 was compared. For a line near 90 cm⁻¹ that pressure softens fast, they were −5.9 and −4.4.", "In our tests on 20 non-magnetic metals in r²SCAN, 1.5 times the k-points along each axis changed the highest line's Grüneisen parameter by 3% or less in 18, and by 10 and 14% in the other two.", "The k-points can move a metal's low modes far: in our tests a denser mesh raised one by half in one metal, and made a large imaginary one real in another."], "caution": "Some of these results are doubtful; see the notes after them.", "structure": {"cell": {"a": 4.031, "b": 10.296, "c": 6.835}, "sites": [["Y", "4c", 0, 0.0594, 0.25], ["Ni", "4c", 0, 0.7842, 0.25], ["Al", "8f", 0, 0.3383, 0.0555]], "relaxed_in": "r²SCAN", "starting_structure": "a calculated one from the Materials Project"}, "values": {"highest_mode_slope_cm-1_per_GPa": 4.5, "highest_mode_gruneisen_parameter": 1.18, "least_gruneisen_parameter_of_modes_from_50_cm-1": 0.64, "modes": [{"frequency_cm-1": 125, "symmetry": "B1g", "allowed_in": "Raman", "gruneisen_parameter": 2.0, "slope_cm-1_per_GPa": 2.7, "kinetic_energy_and_motion": "Y 97%"}, {"frequency_cm-1": 135, "symmetry": "Ag", "allowed_in": "Raman", "gruneisen_parameter": 0.9, "slope_cm-1_per_GPa": 1.2, "kinetic_energy_and_motion": "Y 75%, Ni 16%"}, {"frequency_cm-1": 140, "symmetry": "B1u", "allowed_in": "infrared", "gruneisen_parameter": 1.6, "slope_cm-1_per_GPa": 2.4, "kinetic_energy_and_motion": "Y 46%, Ni 37%, Al 17%"}, {"frequency_cm-1": 152, "symmetry": "B3g", "allowed_in": "Raman", "gruneisen_parameter": 1.2, "slope_cm-1_per_GPa": 1.9, "kinetic_energy_and_motion": "Y 89%"}, {"frequency_cm-1": 158, "symmetry": "B3u", "allowed_in": "infrared", "gruneisen_parameter": 2.1, "slope_cm-1_per_GPa": 3.5, "kinetic_energy_and_motion": "Y 53%, Ni 39%"}, {"frequency_cm-1": 171, "symmetry": "Ag", "allowed_in": "Raman", "gruneisen_parameter": 1.71, "slope_cm-1_per_GPa": 3.1, "kinetic_energy_and_motion": "Ni 82%"}, {"frequency_cm-1": 178, "symmetry": "B1g", "allowed_in": "Raman", "gruneisen_parameter": 1.0, "slope_cm-1_per_GPa": 1.9, "kinetic_energy_and_motion": "Ni 86%"}, {"frequency_cm-1": 181, "symmetry": "B2u", "allowed_in": "infrared", "gruneisen_parameter": 2.17, "slope_cm-1_per_GPa": 4.1, "kinetic_energy_and_motion": "Ni 58%, Y 41%"}, {"frequency_cm-1": 196, "symmetry": "B3g", "allowed_in": "Raman", "gruneisen_parameter": 0.64, "slope_cm-1_per_GPa": 1.3, "kinetic_energy_and_motion": "Ni 65%, Al 34%"}, {"frequency_cm-1": 226, "symmetry": "B1u", "allowed_in": "infrared", "gruneisen_parameter": 1.16, "slope_cm-1_per_GPa": 2.8, "kinetic_energy_and_motion": "Al 89%"}, {"frequency_cm-1": 249, "symmetry": "Au", "allowed_in": "neither Raman nor infrared", "gruneisen_parameter": 1.39, "slope_cm-1_per_GPa": 3.6, "kinetic_energy_and_motion": "Al 100%"}, {"frequency_cm-1": 250, "symmetry": "B2u", "allowed_in": "infrared", "gruneisen_parameter": 1.23, "slope_cm-1_per_GPa": 3.2, "kinetic_energy_and_motion": "Al 73%"}, {"frequency_cm-1": 263, "symmetry": "B3g", "allowed_in": "Raman", "gruneisen_parameter": 1.45, "slope_cm-1_per_GPa": 4.0, "kinetic_energy_and_motion": "Al 73%, Ni 17%"}, {"frequency_cm-1": 264, "symmetry": "Ag", "allowed_in": "Raman", "gruneisen_parameter": 1.2, "slope_cm-1_per_GPa": 3.3, "kinetic_energy_and_motion": "Al 88%"}, {"frequency_cm-1": 290, "symmetry": "B3g", "allowed_in": "Raman", "gruneisen_parameter": 1.12, "slope_cm-1_per_GPa": 3.4, "kinetic_energy_and_motion": "Al 85%, Ni 15%"}, {"frequency_cm-1": 294, "symmetry": "B3u", "allowed_in": "infrared", "gruneisen_parameter": 1.35, "slope_cm-1_per_GPa": 4.1, "kinetic_energy_and_motion": "Al 65%, Ni 32%"}, {"frequency_cm-1": 298, "symmetry": "B1u", "allowed_in": "infrared", "gruneisen_parameter": 1.39, "slope_cm-1_per_GPa": 4.3, "kinetic_energy_and_motion": "Al 67%, Ni 29%"}, {"frequency_cm-1": 310, "symmetry": "B2g", "allowed_in": "Raman", "gruneisen_parameter": 0.92, "slope_cm-1_per_GPa": 3.0, "kinetic_energy_and_motion": "Al 100%"}, {"frequency_cm-1": 328, "symmetry": "B1g", "allowed_in": "Raman", "gruneisen_parameter": 1.07, "slope_cm-1_per_GPa": 3.7, "kinetic_energy_and_motion": "Al 85%"}, {"frequency_cm-1": 354, "symmetry": "B2u", "allowed_in": "infrared", "gruneisen_parameter": 1.1, "slope_cm-1_per_GPa": 4.1, "kinetic_energy_and_motion": "Al 99%"}, {"frequency_cm-1": 368, "symmetry": "Ag", "allowed_in": "Raman", "gruneisen_parameter": 1.18, "slope_cm-1_per_GPa": 4.5, "kinetic_energy_and_motion": "Al 97%"}], "bulk_modulus_GPa": 95, "percent_change_of_axes_for_1_percent_of_volume": {"a": 0.23, "b": 0.46, "c": 0.31}}, "ground_state": {"method": "r²SCAN", "program": "dft", "energy_above_hull_meV_per_atom": 0, "magnetic_order": "none"}, "notes_on_the_results": {"notes": ["If it's really a metal, free electrons largely hide the infrared lines.", "A separate calculation of its harmonic spectrum, by frozen waves, found no imaginary mode at its own wavevectors."]}, "run_times": {"this_property": ["r²SCAN relaxation in a fixed cell, 6 runs (8 atoms, 600 k-points): from 11 s (2 steps) to 18 s (4 steps) on 16 vCPUs (AMD EPYC), summing to 85 s.", "r²SCAN DFPT Γ-point phonons with their ground state, 3 runs (8 atoms, 600 k-points): 4.5 to 7.4 min each on 16 vCPUs (AMD EPYC), summing to 19 min.", "Together these used 5.5 vCPU-hours."]}}